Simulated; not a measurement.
{"formula": "Cs4PbF6", "space_group": "R-3c", "property": "orbital make-up of the electronic states", "method": {"name": "r²SCAN, with Löwdin's projections of the states", "program": "our DFT code", "known_error": "In our tests on 61 crystals, our DFT code and VASP agreed within 0.05 eV on a centre and 1 point on a share nine times in ten, but another choice of orbitals often changes a share by 10 to 60% of itself, and typically moves a centre by 0.1 eV, or by 0.3 for an early metal's d and 0.7 for a metal's p."}, "notes": ["Our DFT code projects the states on free atoms' orbitals, made orthogonal by Löwdin's method, and our own script averages over energy, so counts and shares are approximate.", "A shell's centre is the mean energy of the middle 80% of its filled states, over all its element's atoms, and its marks are the means around their 10% and 90% points. Its count includes its share of the bonds, so a formally empty shell has one too.", "What a shell has below the lowest energy that is counted, as in the 2s bands of N, O and F, is left out, so its count can be short.", "Energies are from the valence-band top, and states are counted down to −12 eV, or −17 for Cs 5p and Pb 6s. A shell may have gaps between its marks, so its centre is a mean and needn't be a level. Weight in a distant band can pull a mark far out, and the centre too.", "The shares of the highest filled and the lowest empty state are means over any states that are degenerate with them. Those within 0.3 eV can differ, since a flatter band nearby can outweigh that state.", "The empty d shell of Cs isn't projected on, so the other atoms' shares take in part of that weight.", "These states are calculated without spin–orbit coupling, which would split Cs 5p and Pb 6p.", "The remaining notes are on the crystal's structure and ground state.", "Without spin–orbit coupling, the gap in r²SCAN of a halide of Tl or Pb is typically about 10% too narrow.", "With spin–orbit coupling a gap in r²SCAN is usually too narrow, so it needn't be nearer the real one than the gap without."], "caution": "Some of these results are doubtful; see the notes after them.", "values": {"filled_shells": {"Cs 5p": {"electrons_per_atom": 5.9, "centre_eV": -6.63, "lower_mark_eV": -7.1, "upper_mark_eV": -5.9}, "Pb 6s": {"electrons_per_atom": 1.8, "centre_eV": -4.78, "lower_mark_eV": -7.2, "upper_mark_eV": 0.0}, "Pb 6p": {"electrons_per_atom": 0.8, "centre_eV": -3.23, "lower_mark_eV": -6.7, "upper_mark_eV": -2.8}, "F 2p": {"electrons_per_atom": 5.8, "centre_eV": -2.13, "lower_mark_eV": -3.2, "upper_mark_eV": -1.6}}, "shares_within_0.3_eV_of_the_valence_band_top_percent": {"F 2p": 68, "Pb 6s": 27, "the rest": 5}, "shares_within_0.3_eV_of_the_conduction_band_bottom_percent": {"Pb 6p": 29, "F 2p": 6, "Pb 6s": 3, "the rest": 62}, "shares_of_the_highest_filled_state_percent": {"F 2p": 69, "Pb 6s": 28, "the rest": 3}, "shares_of_the_lowest_empty_state_percent": {"Pb 6p": 47, "F 2p": 6, "the rest": 47}}, "structure": {"cell": {"a": 11.465, "c": 14.464}, "sites": [["Cs", "6a", 0, 0, 0.25], ["Cs", "18e", 0.3609, 0, 0.25], ["Pb", "6b", 0, 0, 0], ["F", "36f", 0.0231, 0.1838, 0.4004]], "relaxed_in": "r²SCAN", "starting_structure": "a calculated one from the Alexandria database"}, "ground_state": {"method": "r²SCAN", "program": "our DFT code", "energy_above_hull_meV_per_atom": 10, "magnetic_order": "none"}, "notes_on_the_results": {"notes": ["The highest energy at which Cs 5p holds most of the states is −6.23 eV, and the next band begins 0.15 eV above that.", "The rest of the states lies in shells that aren't named, such as most elements' outer s, or in no orbital, as between the atoms. At the conduction-band bottom it is so large that the named shells are a poor description. Most metals' empty p shells aren't projected on, so their neighbours' counts and shares take in part of that weight."]}, "run_times": {"this_property": ["Our DFT code, r²SCAN single point with density of states (22 atoms, 3×3×3 k-mesh, 7×7×7 k-mesh for the density of states): 31 s on 16 vCPUs (Intel Xeon)."]}}